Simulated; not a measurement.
{"formula": "Sr2MgSbO6", "space_group": "R-3", "property": "Bader charges", "method": {"name": "r²SCAN, with Bader's analysis of the density", "program": "our DFT code", "known_error": "In our tests on over 100 crystals, our DFT code's and VASP's mean charges of an element differed by 0.01 e in the median, and by about 0.3 e at most, in perchlorates, where our DFT code's match a calculation with all the electrons."}, "notes": ["A Bader charge is not an oxidation state: in a salt it's usually smaller, and in an alloy it also counts how the atoms share the space.", "Our own script averages the atoms' charges, and gives any maximum of the density on a bond between two like atoms of a non-metal or metalloid to those atoms.", "Electrons between the atoms, as in an electride, count as an atom's unless the density has a maximum there.", "The values leave out spin–orbit coupling.", "The remaining notes are on the crystal's structure and ground state.", "r²SCAN can give a metal moments that are too large, or that the real one lacks, and can choose the wrong order."], "caution": "The crystal's structure or ground state is in some doubt; see the notes after the results.", "structure": {"cell": {"a": 5.663, "c": 13.779}, "sites": [["Sr", "6c", 0, 0, 0.2499], ["Mg", "3a", 0, 0, 0], ["Sb", "3b", 0, 0, 0.5], ["O", "18f", 0.0071, 0.4711, 0.2485]], "relaxed_in": "r²SCAN", "starting_structure": "a calculated one from the Alexandria database"}, "values": {"mean_charges_e": {"Sr": 1.64, "Mg": 1.77, "Sb": 3.08, "O": -1.35}, "mean_basin_volumes_Å3": {"Sr": 16.2, "Mg": 4.4, "Sb": 8.4, "O": 13.7}}, "ground_state": {"method": "r²SCAN", "program": "our DFT code", "energy_above_hull_meV_per_atom": 36, "magnetic_order": "ferromagnetic"}, "notes_on_the_results": {"notes": ["The remaining notes are on the crystal's structure and ground state.", "The crystal's relaxation began in space group P-1 with 10 atoms in the primitive cell, and ended within 0.03 Å of the higher symmetry of space group R-3.", "The crystal's carriers and moments are those of holes in its anions' p bands. A functional without exact exchange spreads such holes too far, and so can a hybrid on the same symmetric structure. A real crystal would probably trap them, on single anions or in bonds between two, and not be a magnetic metal."]}, "run_times": {"this_property": ["Our DFT code, r²SCAN single point with Bader charges (10 atoms, 9×9×9 k-mesh, spin-polarised): 61 s on 16 vCPUs (AMD EPYC)."]}}